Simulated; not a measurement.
{"formula": "C14H14N2O2S2", "space_group": "P-1", "property": "relaxed structure and formation energy", "method": {"name": "r²SCAN+rVV10", "program": "dft", "known_error": "On molecular and organic crystals with hydrogen in our tests, none with a Hubbard U, it put 14 formation energies 0.1 eV per atom below their measured enthalpies, and made volumes 5% too small, on average. Its competing phases and elements may have used any of our builds. Put on one zero, their energies agreed within 0.13 meV per atom in nine of ten, but about one magnetic run in fifty ended in another state."}, "notes": ["The hull is built from a list of measured and predicted phases of these elements, in the same method. Most of those were relaxed by a learned potential and then loosely by DFT, which in a few left the potential's cell as it was.", "The formation energy leaves out zero-point energy, which matters with so much hydrogen, and in our tests those of compounds rich in N–H bonds lay 0.06 to 0.19 eV per atom below their measured enthalpies.", "The cohesive energy is relative to free atoms, and not to free molecules.", "An organic compound can lie far above the hull and still keep, since its bonds change only over high barriers.", "The groups are judged by their atoms' distances, and leave out bonds to metals.", "A label such as C1 counts that element's sites, in the structure's order.", "The formation energy is relative to graphite, H₂ molecules, O₂ molecules, N₂ molecules and orthorhombic S₈.", "Our list of phases has no other structure of this formula, so none was compared.", "In a crystal of molecules, the gap in r²SCAN+rVV10 was typically 35 to 45% narrower than by G₀W₀ in our tests."], "structure": {"cell": {"a": 7.502, "b": 9.677, "c": 10.719, "alpha": 105.62, "beta": 104.47, "gamma": 99.51}, "sites": [["C", "2i", -0.0059, 0.4775, 0.3235], ["C", "2i", 0.0084, 0.2385, 0.9353], ["C", "2i", 0.0407, 0.2401, 0.5544], ["C", "2i", 0.076, 0.0346, 0.7836], ["C", "2i", 0.0831, 0.0615, 0.2154], ["C", "2i", 0.1209, 0.1845, 0.8587], ["C", "2i", 0.134, 0.741, 0.43], ["C", "2i", 0.1506, 0.8587, 0.0646], ["C", "2i", 0.1499, 0.5979, 0.3714], ["C", "2i", 0.1799, 0.4997, 0.6634], ["C", "2i", 0.1985, 0.359, 0.6008], ["C", "2i", 0.1969, 1.0083, 0.139], ["C", "2i", 0.3003, 0.8702, 0.4702], ["C", "2i", 0.3578, 0.7024, 0.9969], ["H", "2i", 0.0074, 0.3672, 0.2774], ["H", "2i", 0.054, 0.13, 0.5061], ["H", "2i", 0.0435, 0.3549, 0.9949], ["H", "2i", 0.1654, 0.9928, 0.7248], ["H", "2i", 0.1218, 0.178, 0.2752], ["H", "2i", 0.244, 0.2595, 0.8568], ["H", "2i", 0.2763, 0.852, 0.9095], ["H", "2i", 0.2856, 0.5798, 0.3627], ["H", "2i", 0.2845, 0.9692, 0.5402], ["H", "2i", 0.334, 0.344, 0.5891], ["H", "2i", 0.3214, 0.0816, 0.1376], ["H", "2i", 0.3151, 0.8953, 0.3791], ["H", "2i", 0.4321, 0.8456, 0.5187], ["H", "2i", 0.4851, 0.4266, 0.0854], ["O", "2i", 0.3276, 0.7846, 0.7368], ["O", "2i", 0.4663, 0.3879, 0.3113], ["N", "2i", 0.2647, 0.8068, 0.9834], ["N", "2i", 0.4509, 0.658, 0.9026], ["S", "2i", 0.3752, 0.6316, 0.1246], ["S", "2i", 0.3811, 0.6486, 0.7384]], "relaxed_in": "r²SCAN+rVV10", "before_relaxation": {"source": "a measured one from the Crystallography Open Database", "space_group": "P-1", "cell": {"a": 7.557, "b": 9.922, "c": 11.266, "alpha": 106.42, "beta": 103.83, "gamma": 98.31}, "sites": [["C", "2i", 0.0082, 0.4764, 0.3296], ["C", "2i", 0.0241, 0.2156, 0.9366], ["C", "2i", 0.0319, 0.2462, 0.5732], ["C", "2i", 0.0484, 0.0081, 0.7758], ["C", "2i", 0.1196, 0.0643, 0.2266], ["C", "2i", 0.1202, 0.1475, 0.8564], ["C", "2i", 0.1443, 0.7304, 0.4274], ["C", "2i", 0.1456, 0.8588, 0.0669], ["C", "2i", 0.1622, 0.5901, 0.3794], ["C", "2i", 0.1672, 0.4974, 0.6725], ["C", "2i", 0.1881, 0.3581, 0.622], ["C", "2i", 0.2183, 0.9982, 0.1488], ["C", "2i", 0.3148, 0.8552, 0.4761], ["C", "2i", 0.3396, 0.6936, 0.994], ["H", "2i", 0.022, 0.3825, 0.2976], ["H", "2i", 0.0451, 0.1523, 0.5398], ["H", "2i", 0.0738, 0.3101, 0.9919], ["H", "2i", 0.1146, 0.9631, 0.7227], ["H", "2i", 0.1682, 0.1592, 0.2812], ["H", "2i", 0.2351, 0.197, 0.8573], ["H", "2i", 0.2466, 0.8253, 0.9168], ["H", "2i", 0.2801, 0.5723, 0.3809], ["H", "2i", 0.295, 0.9351, 0.5391], ["H", "2i", 0.3055, 0.3406, 0.6211], ["H", "2i", 0.3343, 0.0479, 0.1516], ["H", "2i", 0.3342, 0.8839, 0.4049], ["H", "2i", 0.423, 0.8253, 0.5152], ["H", "2i", 0.4991, 0.4325, 0.0849], ["O", "2i", 0.3164, 0.7722, 0.7465], ["O", "2i", 0.4824, 0.4018, 0.2995], ["N", "2i", 0.2463, 0.7954, 0.9813], ["N", "2i", 0.4298, 0.6446, 0.9013], ["S", "2i", 0.3612, 0.63, 0.1176], ["S", "2i", 0.3672, 0.6381, 0.7474]]}}, "values": {"formation_energy_eV_per_atom": -0.122, "energy_above_hull_meV_per_atom": 210, "cohesive_energy_eV_per_atom": 4.89, "band_gap_eV": 3.14, "gap_is_direct": true, "least_direct_gap_eV": 3.14, "density_g_per_cm3": 1.45, "volume_Å3_per_atom": 10.33, "magnetic_order": "none", "covalent_groups_of_non_metals_per_formula_unit": {"C14H14N2O2S2": 1}, "dimensions_of_bonding": 0, "is_polar": false, "nearest_neighbours_Å": {"H–N": 1.02, "C–H": 1.08, "C–N": 1.34, "C–C": 1.38, "O–S": 1.43, "C–S": 1.68}, "neighbours": {"C1, C2, C3, C4, C5, C6, C9, C11 and C12": "1 H at 1.08 Å and 2 C at 1.38 to 1.40 Å (C–C–C 119 to 121°)", "C7": "3 C (2 at 1.40 and 1 at 1.49 Å)", "C8": "2 C at 1.39 Å and 1 N at 1.42 Å", "C10": "2 C at 1.39 Å (121° apart) and 1 S at 1.75 Å", "C13": "3 H (2 at 1.09 and 1 at 1.10 Å) and 1 C at 1.49 Å", "C14": "2 N at 1.34 and 1.38 Å (117° apart) and 1 S at 1.68 Å", "H1, H2, H3, H4, H5, H6, H8, H9, H10, H11, H12 and H13": "1 C at 1.08 to 1.10 Å", "H7": "1 N at 1.02 Å, facing 1 O at 1.95 Å (N–H···O 135°)", "H14": "1 N at 1.04 Å, facing 1 S at 2.25 Å (N–H···S 164°)", "O1 and O2": "1 S at 1.43 to 1.44 Å", "N1": "1 H at 1.02 Å and 2 C at 1.34 and 1.42 Å (C–N–C 125°)", "N2": "1 H at 1.04 Å, 1 C at 1.38 Å and 1 S at 1.68 Å (C–N–S 126°)", "S1": "1 C at 1.68 Å", "S2": "2 O at 1.43 and 1.44 Å (120° apart), 1 N at 1.68 Å and 1 C at 1.75 Å"}, "lowest_mixture_of_other_formulas": [{"formula": "C", "share_of_atoms": 0.397}, {"formula": "(NH4)2S", "space_group": "Fm-3m", "share_of_atoms": 0.243, "formation_energy_eV_per_atom": -0.377, "structure_is_from": "OQMD"}, {"formula": "H2O", "space_group": "R-3", "share_of_atoms": 0.176, "formation_energy_eV_per_atom": -1.067, "structure_is_from": "the Materials Project"}, {"formula": "(NH4)2S5", "space_group": "P2_1/c", "share_of_atoms": 0.11, "formation_energy_eV_per_atom": -0.3, "structure_is_from": "the Materials Project"}, {"formula": "CH4", "space_group": "I-43m", "share_of_atoms": 0.073, "formation_energy_eV_per_atom": -0.258, "structure_is_from": "the Materials Project"}], "energy_above_that_mixture_meV_per_atom": 210}, "measured": ["Measured at an unlisted temperature: a = 7.557 Å, b = 9.922 Å, c = 11.266 Å, α = 106.42°, β = 103.83° and γ = 98.31° (Chem.Commun., 2014; COD 7112632). The relaxed volume is 8.3% smaller. In the measured cell, the relaxed fractional coordinates put the farthest atom 0.62 Å from its measured place."], "notes_on_the_results": {"notes": ["DFT reaches this structure both by itself and after a learned potential has taken the relaxation's first steps. No distortion of lower symmetry was looked for, except any that an order of spins or orbitals brings, so the crystal may be unstable against one.", "Its volume ends 8% smaller than in the measured structure from which it began. The calculation leaves out thermal and zero-point expansion.", "The strongest bonds, judged by their lengths, form separate C₁₄H₁₄O₂N₂S₂ groups, and the shortest contact between those is H–H at 2.14 Å. Between atoms other than H it is C–O at 3.12 Å.", "No moments survive from a start with parallel spins.", "The band gap is direct, at the zone-boundary point k = (0, 0.5, −0.5). Here k is in the reciprocal axes of the conventional cell."]}, "run_times": {"relaxation_and_ground_state": ["The learned potential PET-MAD, first guess at the structure, which DFT may not use (68 atoms): 39 s on 4 vCPUs (Intel Xeon).", "r²SCAN+rVV10 single point, 2 runs (68 atoms, 12 k-points, spin-polarised): 12 to 15 s each on 16 vCPUs.", "r²SCAN+rVV10 relaxation, 4 runs (68 atoms): from 12 s (18 k-points, 2 steps) to 57 s (12 k-points, 19 steps) on 16 vCPUs, summing to 2.1 min.", "r²SCAN+rVV10 single point with band energies, 2 runs (68 atoms, 18 k-points): 35 s (bands at 85 k-points) and 70 s (bands at 47 k-points) on 16 vCPUs.", "Together these used 72 vCPU-minutes."]}}